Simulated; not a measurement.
{"capacitor": "A film of tetragonal (P4mm) PbTiO₃ (001), 16 cation planes thick, ending in TiO₂ below and PbO above, at the polar bulk's lattice, between Ni-ended NiAl(001) electrodes", "model": "It's a periodic stack at 0 K, which starts as one domain with abrupt, coherent interfaces, though the search may move their outermost anions. One slab of the electrode joins the film's top to the next image's bottom, which shorts the capacitor. The cell's area is 15.0 Å², each plane has 1 of the film's cations, and the electrodes are strained onto it. All but three planes at each face of the film move sideways as one, so in its middle the octahedra can't tilt, nor the film polarise in its plane. Each electrode is centred on the fourfold axis of a simple perovskite's cell, and the stack is held to whatever symmetry it has.", "method": "Plane-wave PAW DFT in VASP 6.6.1 at 520 eV, with 9 irreducible k-points, Gaussian smearing of 0.15 eV and no spin. For each face the learned potential PET-MAD proposed structures, from the registries that keep a simple perovskite's fourfold axis, at one orientation of the electrode. Where it found several low ones, they were ranked by three DFT steps each, in a film of 9 cation planes whose middle was held as in the bulk. The whole stack's atoms and its third cell vector were then relaxed in r²SCAN+rVV10, with PET-MAD proposing the steps. Every other method is a single point on that structure. A barrier is the distance from the Fermi level to the film's band edge, extrapolated to its outermost cations along the straight line of the electrostatic potential at its middle's atoms, whose slope is the field. In a polar (001) fluorite that line is fitted with a tail from each face, which falls to 31% a plane, so its field is the one that the middle would have without the faces' distortions. r²SCAN+rVV10's edges are those of a crystal that repeats the film's middle, on a Γ-centred mesh and without spin–orbit coupling. Each other method's edges are those, moved by its difference from r²SCAN+rVV10 in the bulk. r²SCAN+rVV10, PBEsol, LDA and RPBE, whose gaps are too small, are each self-consistent in the whole stack. The values with HSE06's edges keep r²SCAN+rVV10's potential and Fermi level in the stack. HSE06's shift of the bulk's edges is calculated with the PAW file Pb_d, and everything else with Pb_d_GW. The polarisation is the Berry phase of the crystal that repeats the middle, and the displacement field adds the electrons' response to the film's field, by PBEsol's optical permittivity. A layer's offset is null where it lacks a fifth or more of the bulk's anions. A contact is a pair within 1.2 times the sum of its covalent radii, and isn't a bond where anions lie between two metals.", "known_errors": "These ideal interfaces miss our marks against measured ones, which are rough, oxidised and full of defects. Our 52 barriers with HSE06's edges are a mean of 0.6 eV (28%) off, counting three that we couldn't calculate as wholly wrong, and their changes between electrodes 0.47 eV (94%), with 71% of signs right. In GaN the Fermi level always came out too near the valence band, by up to 1.2 eV. In our own tests, HSE06 in the whole stack differed from its edges alone by a mean of 0.15 eV, and by up to 0.7 (25%). An electrode twice as thick moved two stacks' barriers by up to 0.07 eV (3%), and Quantum ESPRESSO matched VASP's PBEsol barriers to a mean of 0.01 eV (under 1%). The barriers' changes on switching also miss our mark. Eight are a mean of 0.7 eV (130%) from measured ones, which is worse than guessing no change. SrRuO₃'s screening length on BaTiO₃ is 2.1 and 3.4 times two measured ones. An electrode twice as thick moved two stacks' changes by 0.05 eV (14 and 10%). The four built-in voltages that we checked against measurements were a mean of 1.3 V (about 190%) off, and two had the wrong sign. These energies have no measured values to be checked against. Faces of nearly the same energy can have very different barriers, and the search can miss a lower one. Between HfO₂, Hf₀.₅Zr₀.₅O₂ and ZrO₂ on one electrode, beyond the usual shift between those films, 30% of the barriers differed by over 0.25 eV (14% of their mean), and the worst by 2.5 eV, which can reverse the change on switching. So such a difference may come from the face that was found, and not from the film or electrode.", "numerical_checks": {"polarised_upwards": "The relaxation took 7 DFT points, and left a largest force of 0.025 eV/Å. A single point with spin ended with no moment over 0.05 µB. A finer k-mesh moves PBEsol's barriers by up to 0.041 eV (2.4% of its gap), and the voltage across the film from -0.523 to -0.547 V (by 5%).", "polarised_downwards": "The relaxation took 17 DFT points, and left a largest force of 0.008 eV/Å. A single point with spin ended with no moment over 0.05 µB. A finer k-mesh moves PBEsol's barriers by up to 0.089 eV (5.2% of its gap), and the voltage across the film from 1.153 to 1.054 V (by 9%)."}, "doubts": ["Some of these results are doubtful; see the notes after them."], "the_film's_bulk": {"lattice": "stress-free", "atoms_in_its_cell": 5, "that_cell's_r²SCAN+rVV10_edges_A": [3.879, 3.879, 4.179], "angles_deg": [90.0, 90.0, 90.0], "gaps_eV": {"r²SCAN+rVV10": 2.04, "PBEsol": 1.7, "LDA": 1.64, "RPBE": 1.78, "TASK": 2.55, "HSE06": 2.94}, "the_polar_phase's_r²SCAN+rVV10_polarisation_across_the_film_uC_per_cm2": 91.8, "its_PBEsol_optical_permittivity": 6.77}, "the_electrodes": {"crystal": "CsCl-type NiAl", "face": "Ni-ended NiAl(001)", "r²SCAN+rVV10_bulk_a_b_c_A": [2.857, 2.857, 2.857], "principal_strains_to_fit_the_film_percent": [-4.0, -4.0], "atomic_planes": 7, "atoms_in_its_first_plane": {"Ni": 2}}, "on_switching": {"about": "Each electrode keeps one registry in both polarities, but its bonding can change. The effective screening length is ε₀ times the barrier's change over the displacement field's, and is negative where that bonding outweighs the imperfect screening.", "the_bottom_electrode": {"electron_barrier_with_the_polarisation_pointing_away_less_towards_it_eV": {"the_methods_agree_in_sign": "yes", "PBEsol_on_a_finer_k-mesh": 1.18}}, "the_top_electrode": {"electron_barrier_with_the_polarisation_pointing_away_less_towards_it_eV": {"the_methods_agree_in_sign": "yes", "PBEsol_on_a_finer_k-mesh": 0.42}}, "mean_of_the_two_electron_barriers_upwards_less_downwards_eV": {"r²SCAN+rVV10": 0.49, "PBEsol": 0.39, "LDA": 0.36, "RPBE": 0.4, "the_methods_agree_in_sign": "yes"}, "energy_polarised_upwards_less_downwards_J_per_m2": {"r²SCAN+rVV10": -0.6, "PBEsol": -0.51, "LDA": 0.05, "RPBE": -1.95, "the_methods_agree_in_sign": "no", "PBEsol_on_a_finer_k-mesh": -0.55}, "r²SCAN+rVV10_voltage_on_the_top_electrode_that_would_make_both_equally_stable_to_first_order_V": 0.43}, "polarised_upwards": {"outcome": "It stays polar, with 93% of the bulk's polarisation across its middle.", "between_the_outermost_cation_planes_A": 31.17, "barriers_at_the_bottom_and_top_eV": {"HSE06's edges on r²SCAN+rVV10's line-up": {"for_electrons": [1.55, 0.98], "for_holes": [1.37, 1.94]}, "r²SCAN+rVV10": {"for_electrons": [1.03, 0.46], "for_holes": [1.0, 1.56]}, "PBEsol": {"for_electrons": [0.83, 0.31], "for_holes": [0.84, 1.37]}, "LDA": {"for_electrons": [0.8, 0.25], "for_holes": [0.82, 1.37]}, "RPBE": {"for_electrons": [0.87, 0.33], "for_holes": [0.89, 1.43]}, "PBEsol_on_a_finer_k-mesh": {"for_electrons": [0.87, 0.33], "for_holes": [0.8, 1.35]}}, "upward_field_in_the_film_MV_per_cm": {"r²SCAN+rVV10": -1.8, "PBEsol": -1.7, "LDA": -1.8, "RPBE": -1.7}, "r²SCAN+rVV10_in_the_middle": {"upward_polarisation_of_its_structure_at_no_field_uC_per_cm2": 85.0, "upward_displacement_field_uC_per_cm2": 83.9, "strain_across_the_film_percent": -0.8}, "r²SCAN+rVV10_cation_planes_from_the_bottom": {"height_A": [0.0, 2.17, 4.12, 6.32, 8.26, 10.46, 12.4, 14.6, 16.54, 18.75, 20.69, 22.9, 24.84, 27.04, 28.99, 31.17], "cations'_offset_above_their_layer's_anions_A": [0.33, 0.39, 0.32, 0.42, 0.31, 0.42, 0.31, 0.42, 0.31, 0.42, 0.31, 0.42, 0.31, 0.42, 0.33, 0.37], "that_offset_in_the_bulk_A": [0.34, 0.47, 0.34, 0.47, 0.34, 0.47, 0.34, 0.47, 0.34, 0.47, 0.34, 0.47, 0.34, 0.47, 0.34, 0.47], "states_at_the_Fermi_level_per_eV_and_cation": [0.029, 0.0024, 0.00094, 6e-05, 1.3e-05, 1.9e-06, 1e-06, 1.3e-07, 2e-06, 1.8e-06, 4.1e-05, 7e-05, 0.0011, 0.0056, 0.018, 0.15], "cations'_mean_Bader_charge_e": [2.22, 1.43, 2.29, 1.43, 2.29, 1.43, 2.29, 1.43, 2.29, 1.43, 2.29, 1.43, 2.29, 1.43, 2.29, 1.02]}, "r²SCAN+rVV10_interfaces": {"bottom": {"outermost_cations_to_the_electrode's_first_plane_A": 2.2, "that_plane's_buckling_A": 0.0, "outermost_non-metals'_heights_beyond_those_cations_A": {"O": [0.33, 0.33]}, "contacts_from_the_film_to_the_electrode": [{"pair": "O–Ni", "per_nm2": 13.3, "shortest_and_mean_A": [1.87, 1.87]}, {"pair": "Ti–Ni", "per_nm2": 26.6, "shortest_and_mean_A": [2.94, 2.94]}], "Bader_charge_of_the_electrode's_nearer_half_e_per_nm2": 2.67, "outermost_non-metals'_mean_Bader_charges_e": {"O": -1.18}, "search": "Of 4 structures relaxed on PET-MAD, no other was distinct and low enough to try in DFT."}, "top": {"outermost_cations_to_the_electrode's_first_plane_A": 2.4, "that_plane's_buckling_A": 0.21, "outermost_non-metals'_heights_beyond_those_cations_A": {"O": [-0.37]}, "contacts_from_the_film_to_the_electrode": [{"pair": "Pb–Ni", "per_nm2": 6.6, "shortest_and_mean_A": [2.5, 2.5]}], "Bader_charge_of_the_electrode's_nearer_half_e_per_nm2": -0.81, "outermost_non-metals'_mean_Bader_charges_e": {"O": -1.18}, "search": "PET-MAD relaxed 4 structures, and DFT tried 2. In J/m² over the chosen one, as the mean of both polarities, they had 0.00, 0.27 in r²SCAN+rVV10, roughly, and 0.00, 0.19 on PET-MAD."}}, "r²SCAN+rVV10_structure": {"formula": "Ti8O24Pb8Ni8Al6", "cell_A": [[3.879, 0.0, 0.0], [0.0, 3.879, 0.0], [0.0, 1.939, 44.71]], "atoms_x_y_z_A": "Ni 0.00 1.94 -5.10; Ni 1.94 0.00 -5.10; Al 1.94 1.94 -3.62; Al 0.00 0.00 -3.61; Ni 0.00 1.94 -2.20; Ni 1.94 0.00 -2.20; O 1.94 0.00 -0.33; O 0.00 1.94 -0.33; Ti 1.94 1.94 0.00; O 1.94 1.94 1.78; Pb 0.00 0.00 2.17; O 1.94 0.00 3.80; O 0.00 1.94 3.80; Ti 1.94 1.94 4.12; O 1.94 1.94 5.90; Pb 0.00 0.00 6.32; O 1.94 0.00 7.95; O 0.00 1.94 7.95; Ti 1.94 1.94 8.26; O 1.94 1.94 10.04; Pb 0.00 0.00 10.46; O 1.94 0.00 12.09; O 0.00 1.94 12.09; Ti 1.94 1.94 12.40; O 1.94 1.94 14.18; Pb 0.00 0.00 14.60; O 1.94 0.00 16.23; O 0.00 1.94 16.23; Ti 1.94 1.94 16.54; O 1.94 1.94 18.33; Pb 0.00 0.00 18.75; O 1.94 0.00 20.38; O 0.00 1.94 20.38; Ti 1.94 1.94 20.69; O 1.94 1.94 22.48; Pb 0.00 0.00 22.90; O 1.94 0.00 24.53; O 0.00 1.94 24.53; Ti 1.94 1.94 24.84; O 1.94 1.94 26.62; Pb 0.00 0.00 27.04; O 1.94 0.00 28.67; O 0.00 1.94 28.67; Ti 1.94 1.94 28.99; O 1.94 1.94 30.79; Pb 0.00 0.00 31.17; Ni 1.94 1.94 33.46; Ni 0.00 0.00 33.67; Al 1.94 0.00 34.99; Al 0.00 1.94 34.99; Ni 0.00 0.00 36.51; Ni 1.94 1.94 36.58; Al 1.94 0.00 38.08; Al 0.00 1.94 38.08"}}, "polarised_downwards": {"outcome": "It stays polar, with 64% of the bulk's polarisation across its middle.", "between_the_outermost_cation_planes_A": 29.94, "barriers_at_the_bottom_and_top_eV": {"HSE06's edges on r²SCAN+rVV10's line-up": {"for_electrons": [1.42], "for_holes": [1.43]}, "r²SCAN+rVV10": {"for_electrons": [-0.39, 0.9], "for_holes": [2.34, 1.05]}, "PBEsol": {"for_electrons": [-0.39, 0.76], "for_holes": [1.99, 0.84]}, "LDA": {"for_electrons": [-0.39, 0.72], "for_holes": [1.94, 0.82]}, "RPBE": {"for_electrons": [-0.39, 0.8], "for_holes": [2.08, 0.89]}, "PBEsol_on_a_finer_k-mesh": {"for_electrons": [-0.3, 0.75], "for_holes": [1.91, 0.85]}}, "r²SCAN+rVV10_in_the_middle": {"upward_polarisation_of_its_structure_at_no_field_uC_per_cm2": -58.5, "upward_displacement_field_uC_per_cm2": -55.9, "strain_across_the_film_percent": -3.5}, "r²SCAN+rVV10_cation_planes_from_the_bottom": {"height_A": [0.0, 1.86, 3.96, 5.89, 7.98, 9.93, 12.02, 13.97, 16.06, 18.0, 20.09, 22.03, 24.12, 26.03, 28.18, 29.94], "cations'_offset_above_their_layer's_anions_A": [-0.13, -0.24, -0.19, -0.26, -0.21, -0.26, -0.21, -0.25, -0.21, -0.25, -0.21, -0.26, -0.2, -0.28, -0.15, -0.35], "that_offset_in_the_bulk_A": [-0.34, -0.47, -0.34, -0.47, -0.34, -0.47, -0.34, -0.47, -0.34, -0.47, -0.34, -0.47, -0.34, -0.47, -0.34, -0.47], "states_at_the_Fermi_level_per_eV_and_cation": [0.3, 0.012, 0.38, 0.0032, 0.088, 0.00077, 0.0015, 7.6e-05, 4.2e-05, 1.4e-05, 6.2e-05, 6.4e-05, 0.00067, 0.0011, 0.017, 0.042], "cations'_mean_Bader_charge_e": [2.04, 1.43, 2.3, 1.43, 2.31, 1.44, 2.31, 1.44, 2.31, 1.44, 2.31, 1.44, 2.31, 1.44, 2.31, 1.34]}, "r²SCAN+rVV10_interfaces": {"bottom": {"outermost_cations_to_the_electrode's_first_plane_A": 1.81, "that_plane's_buckling_A": 0.0, "outermost_non-metals'_heights_beyond_those_cations_A": {"O": [-0.13, -0.13]}, "contacts_from_the_film_to_the_electrode": [{"pair": "O–Ni", "per_nm2": 13.3, "shortest_and_mean_A": [1.93, 1.93]}, {"pair": "Ti–Ni", "per_nm2": 26.6, "shortest_and_mean_A": [2.65, 2.65]}, {"pair": "Ti–Al", "per_nm2": 6.6, "shortest_and_mean_A": [3.22, 3.22]}], "Bader_charge_of_the_electrode's_nearer_half_e_per_nm2": 0.5, "outermost_non-metals'_mean_Bader_charges_e": {"O": -1.22}, "search": "Of 4 structures relaxed on PET-MAD, no other was distinct and low enough to try in DFT."}, "top": {"outermost_cations_to_the_electrode's_first_plane_A": 2.37, "that_plane's_buckling_A": 0.26, "outermost_non-metals'_heights_beyond_those_cations_A": {"O": [0.35]}, "contacts_from_the_film_to_the_electrode": [{"pair": "O–Ni", "per_nm2": 6.6, "shortest_and_mean_A": [1.89, 1.89]}, {"pair": "Pb–Ni", "per_nm2": 6.6, "shortest_and_mean_A": [2.5, 2.5]}], "Bader_charge_of_the_electrode's_nearer_half_e_per_nm2": 1.57, "outermost_non-metals'_mean_Bader_charges_e": {"O": -1.21}, "search": "PET-MAD relaxed 4 structures, and DFT tried 2. In J/m² over the chosen one, as the mean of both polarities, they had 0.00, 0.27 in r²SCAN+rVV10, roughly, and 0.00, 0.19 on PET-MAD."}}, "r²SCAN+rVV10_structure": {"formula": "Pb8O24Ti8Ni8Al6", "cell_A": [[3.879, 0.0, 0.0], [0.0, 3.879, 0.0], [0.0, 1.939, 42.992]], "atoms_x_y_z_A": "Al 1.94 1.94 -6.24; Al 0.00 0.00 -6.24; Ni 0.00 1.94 -4.71; Ni 1.94 0.00 -4.71; Al 1.94 1.94 -3.22; Al 0.00 0.00 -3.22; Ni 0.00 1.94 -1.81; Ni 1.94 0.00 -1.80; Ti 1.94 1.94 0.00; O 1.94 0.00 0.13; O 0.00 1.94 0.13; Pb 0.00 0.00 1.86; O 1.94 1.94 2.10; Ti 1.94 1.94 3.96; O 1.94 0.00 4.15; O 0.00 1.94 4.15; Pb 0.00 0.00 5.89; O 1.94 1.94 6.14; Ti 1.94 1.94 7.98; O 1.94 0.00 8.20; O 0.00 1.94 8.20; Pb 0.00 0.00 9.93; O 1.94 1.94 10.19; Ti 1.94 1.94 12.02; O 1.94 0.00 12.23; O 0.00 1.94 12.23; Pb 0.00 0.00 13.97; O 1.94 1.94 14.22; Ti 1.94 1.94 16.06; O 1.94 0.00 16.27; O 0.00 1.94 16.27; Pb 0.00 0.00 18.00; O 1.94 1.94 18.26; Ti 1.94 1.94 20.09; O 1.94 0.00 20.30; O 0.00 1.94 20.30; Pb 0.00 0.00 22.03; O 1.94 1.94 22.29; Ti 1.94 1.94 24.12; O 1.94 0.00 24.32; O 0.00 1.94 24.32; Pb 0.00 0.00 26.03; O 1.94 1.94 26.32; Ti 1.94 1.94 28.18; O 1.94 0.00 28.33; O 0.00 1.94 28.33; Pb 0.00 0.00 29.94; O 1.94 1.94 30.29; Ni 1.94 1.94 32.18; Ni 0.00 0.00 32.44; Al 1.94 0.00 33.72; Al 0.00 1.94 33.73; Ni 1.94 1.94 35.22; Ni 0.00 0.00 35.23"}}, "notes_on_the_results": {"doubts": ["With the film polarised upwards, in LDA a band edge at a face is within 0.3 eV of the Fermi level or past it, which may pin that method there.", "With the film polarised downwards, in r²SCAN+rVV10 a band edge at a face is past the Fermi level, so carriers have spilled into the film. "]}, "run_times": ["r²SCAN+rVV10 relaxation of the film's bulk crystal in VASP (5 atoms): 538 s on 32 vCPUs (AMD EPYC).", "r²SCAN+rVV10, PBEsol, LDA, RPBE, TASK band edges of the film's bulk crystal in VASP (5 atoms): 48 s on 32 vCPUs (AMD EPYC).", "r²SCAN+rVV10, HSE06 band edges of the film's bulk crystal in VASP (5 atoms): 689 s on 32 vCPUs (AMD EPYC).", "r²SCAN+rVV10 Berry phases and PBEsol optical permittivity of the film's bulk crystal in VASP (5 atoms): 880 s on 32 vCPUs (AMD EPYC).", "r²SCAN+rVV10 relaxation of an electrode's bulk crystal in VASP (2 atoms): 205 s on 16 vCPUs (AMD EPYC).", "search for an interface's structure with the learned potential PET-MAD, 4 runs (31 to 32 atoms): 22 to 31 s each on 8 vCPUs (AMD EPYC, Intel Xeon).", "first relaxation of a capacitor with the learned potential PET-MAD, 4 runs (36 to 54 atoms): 11 to 12 s each on 8 vCPUs (AMD EPYC, Intel Xeon).", "r²SCAN+rVV10 relaxation of a capacitor in VASP, with steps from PET-MAD, 5 runs (36 to 54 atoms): 491 to 2,434 s each on 32 vCPUs (AMD EPYC, Intel Xeon).", "r²SCAN+rVV10 single point of a capacitor in VASP, with Bader charges by critic2, 3 runs (54 atoms): 406 to 659 s each on 32 vCPUs (AMD EPYC, Intel Xeon).", "PBEsol, LDA, RPBE single points of a capacitor in VASP, 2 runs (54 atoms): 422 to 656 s each on 32 vCPUs (AMD EPYC, Intel Xeon).", "PBEsol single point of a capacitor in VASP, 2 runs (54 atoms): 519 to 943 s each on 32 vCPUs (Intel Xeon).", "r²SCAN+rVV10 single point of a capacitor with spin in VASP, 2 runs (54 atoms): 1,213 to 1,597 s each on 32 vCPUs (Intel Xeon).", "single points of a capacitor in VASP, with no result, 2 runs: 1,005 to 1,030 s each on 32 vCPUs (AMD EPYC, Intel Xeon).", "r²SCAN+rVV10 band edges and Berry phase of a crystal that repeats the film's middle in VASP, 2 runs (5 atoms): 104 to 106 s each on 32 vCPUs (AMD EPYC, Intel Xeon)."]}